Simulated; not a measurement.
{"formula": "YNi2RhGa4", "space_group": "R-3m", "property": "relaxed structure and formation energy", "method": {"name": "r²SCAN", "program": "dft", "known_error": "On alloys and other crystals with few anions or none in our tests, it missed measured formation enthalpies by 0.05 eV per atom and volumes by 1.5% on average. Its competing phases and elements may have used any of our builds. Put on one zero, their energies agreed within 0.13 meV per atom in nine of ten, but about one magnetic run in fifty ended in another state."}, "notes": ["A learned potential took the relaxation's first steps, and DFT finished it. No distortion of lower symmetry was looked for, except any that an order of spins or orbitals brings, so the crystal may be unstable against one.", "The hull is built from a list of measured and predicted phases of these elements, in the same method. Most of those were relaxed by a learned potential and then loosely by DFT, which in a few left the potential's cell as it was.", "In our tests the cohesive energies of 22 transition metals missed by 0.4 eV per atom on average, and a compound carries its elements' errors in proportion.", "The states at the Fermi level are averaged over about 0.1 eV.", "A label such as Ga1 counts that element's sites, in the structure's order.", "The formation energy is relative to hcp Y (ferromagnetic in r²SCAN, unlike the real metal; the moments lower that metal by about 40 meV per Y atom), ferromagnetic fcc Ni, fcc Rh and α-Ga.", "Our list of phases has no other structure of this formula, so none was compared."], "values": {"formation_energy_eV_per_atom": -0.559, "energy_above_hull_meV_per_atom": 91, "cohesive_energy_eV_per_atom": 4.34, "band_gap_eV": 0.0, "states_at_fermi_level_per_eV_per_atom": 0.41, "unenhanced_sommerfeld_coefficient_mJ_per_K2_per_mol_of_atoms": 0.98, "density_g_per_cm3": 7.8, "volume_Å3_per_atom": 15.65, "magnetic_order": "none", "dimensions_of_bonding": 3, "is_polar": false, "nearest_neighbours_Å": {"Ni–Ga": 2.45, "Rh–Ga": 2.55, "Y–Ga": 2.96}, "neighbours": {"Y": "6 Ga at 2.96 Å", "Ni": "7 Ga (3 at 2.45, 3 at 2.51 and 1 at 2.67 Å) and 3 Rh at 2.89 Å", "Rh": "8 Ga (6 at 2.55 and 2 at 2.57 Å) and 6 Ni at 2.89 Å", "Ga1": "4 Ni (3 at 2.45 and 1 at 2.67 Å), 3 Rh at 2.55 Å and 3 Ga at 2.83 Å", "Ga2": "3 Ni at 2.51 Å, 1 Rh at 2.57 Å, 3 Ga at 2.83 Å and 3 Y at 2.96 Å"}, "shortest_distances_of_other_pairs_Å": {"Y–Ni": 3.58}, "lowest_mixture_of_other_formulas": [{"formula": "Y2Rh3Ga5", "space_group": "Ibam", "share_of_atoms": 0.417, "formation_energy_eV_per_atom": -0.876, "structure_is_from": "OQMD"}, {"formula": "NiGa", "space_group": "P6/mmm", "share_of_atoms": 0.375, "formation_energy_eV_per_atom": -0.402, "structure_is_by_analogy": true}, {"formula": "Y2Ni3Ga5", "space_group": "Ibam", "share_of_atoms": 0.208, "formation_energy_eV_per_atom": -0.649, "structure_is_from": "Alexandria"}], "energy_above_that_mixture_meV_per_atom": 91}, "structure": {"cell": {"a": 4.063, "c": 26.274}, "sites": [["Y", "3a", 0, 0, 0], ["Ni", "6c", 0, 0, 0.2306], ["Rh", "3b", 0, 0, 0.5], ["Ga", "6c", 0, 0, 0.1291], ["Ga", "6c", 0, 0, 0.4023]], "relaxed_in": "r²SCAN", "before_relaxation": {"source": "a calculated one from the Alexandria database", "space_group": "R-3m", "cell": {"a": 4.118, "c": 26.289}, "sites": [["Y", "3a", 0, 0, 0], ["Ni", "6c", 0, 0, 0.232], ["Rh", "3b", 0, 0, 0.5], ["Ga", "6c", 0, 0, 0.1288], ["Ga", "6c", 0, 0, 0.401]]}}, "notes_on_the_results": {"notes": ["The NiGa in the mixture lies 41 meV per atom below a measured form, which is in space group Pm-3m (COD 1523760).", "No lower state came from starting with parallel or opposed spins."]}, "run_times": {"relaxation_and_ground_state": ["The learned potential PET-OMat, first guess at the structure, which DFT may not use (8 atoms): 8 s on 4 vCPUs (AMD EPYC).", "r²SCAN single point, 8 runs (8 atoms): from 7 s (392 k-points, light settings) to 39 s (784 k-points) on 4 vCPUs (Intel Xeon), summing to 2.5 min.", "r²SCAN single point, 4 runs (16 atoms, spin-polarised, light settings): from 10 s (169 k-points) to 15 s (196 k-points) on 16 vCPUs (AMD EPYC), summing to 49 s.", "r²SCAN relaxation (8 atoms, 392 k-points, 5 steps): 6 s on 16 vCPUs (AMD EPYC).", "r²SCAN single point with band energies (8 atoms, 432 k-points, bands at 208 k-points): 12 s on 16 vCPUs (Intel Xeon).", "Together these used 28 vCPU-minutes."]}}